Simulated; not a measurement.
{"material": "HfO2 with uncompensated vacancies on 3.12% of the O sites, as a (001) film at 0% biaxial strain", "wanted": "its permittivity, stiffness and piezoelectric constants", "series": ["HfO2 with n uncompensated anion vacancies, in a cell of 32 formula units, as a (001) film at 0% strain: the number n changes", "Fluorite oxides with 2 uncompensated anion vacancies, in a cell of 32 formula units, as a (001) film at 0% strain: the host changes", "HfO2 with 2 uncompensated anion vacancies, in a cell of 32 formula units, as a (001) film: the strain changes"], "method": "Plane-wave PAW DFT in our DFT code, at 0 K, in a neutral periodic cell of 32 formula units, Hf32O62, with a smooth cutoff centred at 570 eV (510 in HSE06). Structures were searched with the learned potential PET-MAD, and relaxed on the forces of r²SCAN+rVV10. Vacancies and guest anions are on the lowest sites that a search of each stress-free phase found. The search for the tetragonal phase leans against forms in which Hf and Zr lose their eighth bond, so such a form can lie lower. The film is a bulk cell with no surfaces, whose plane is held at this strain from the same composition's stress-free polar phase (positive is tensile). It can stretch and shear out of that plane. The other phases are clamped to that plane, each in the lowest of the orientations that fit it best. One that wasn't found may last in an orientation that fits less well. Values in r²SCAN, PBEsol and LDA are each relaxed again in that functional, on its own lattice. Gaps are between the last filled and the first empty level on four k-points that include Γ, after a search for lower electronic states, and HSE06's are on the r²SCAN+rVV10 structures. Optical permittivities and Born charges are by perturbation theory, on k-points that our DFT code refines. The ions' harmonic response, the stiffness and the Berry phases are by finite differences on the k-point (¼, ¼, ¼).", "definitions": "Permittivities are relative and at fixed strain, stiffnesses are at fixed field, and piezoelectric constants are the proper ones. All are those of one domain, with no part from moving walls, hopping defects or a change of phase. Axes 1, 2 and 3 are x, y and z, which lie along or near each cell's a, b and c. In the polar phase a is the long axis, and c points along the polarisation as counted from the fluorite structure. The tetragonal phase has a cell like the fluorite's, and its fourfold axis is that of its largest shift, which is usually a. d33f is along the normal of the film, with the plane across it clamped. A mean is a third of the trace. Stiffnesses are the slopes of the stress in the strained state, and C13 is that of σ3. The effective polar frequency is that at which one vibration with all the Born charges' strength would give the ions' part of the permittivity. The shifts are means along axis 3, for a field or a strain along it, and linearity is tested only there. Coordinations are Hoppe's effective ones.", "known_errors": ["Mean errors of r²SCAN+rVV10 against measurements at room temperature, with marks that were set beforehand: monoclinic and polar fluorites' static permittivity, 17% on 4 values (mark 25%); bulk yttria-stabilised zirconia's static permittivity, 21% on 4 values (mark 20%) and 44% on 1 change with doping, which misses; doped tetragonal and cubic films' static permittivity, 41% on 6 values (mark 25%), which misses; yttria-stabilised zirconia's optical permittivity, 9% on 1 value (mark 10%).", "For HfO2 and its alloys alone, the sizes were off by these amounts: static permittivity −31 to +145% (8 values).", "For ZrO2 and its alloys alone, the sizes were off by these amounts: static permittivity −11 to +27% (6 values); optical permittivity +9% (1 value).", "Laboratories differ by up to about half on these permittivities. Stiffnesses, piezoelectric constants, strained films and uncompensated vacancies weren't checked against measurements.", "Against denser k-meshes, in one or two doped cells, the semilocal permittivities, stiffnesses and e33 moved by 0.2% at most, and the shears' e by under 2%, but the one k-point splits tetragonal HfO2's two equal principal values by up to 6%.", "In 16 polar cells VASP, along our DFT code's patterns of shifts, differed on average by 2.9% in the ions' part of ε33, 3.7% in e33 and 0.6% in C33.", "In 3 doped hafnias, the standard deviation between two or three quasi-random arrangements was 0 to 2% in the monoclinic phase's mean static permittivity, 1 to 5% in the polar one's, 18 to 39% in the tetragonal one's and 7 to 43% in e33.", "In 5 doped zirconias, the standard deviation between two or three quasi-random arrangements was 0 to 1% in the monoclinic phase's mean static permittivity, 1 to 10% in the polar one's, 2 to 7% in the tetragonal one's and 3 to 32% in e33."], "doubts": ["Some of these results are doubtful; see the notes after them."], "phases": {"polar orthorhombic (Pca2₁)": {"mean_static_permittivity": {"r²SCAN+rVV10": 21.2, "r²SCAN": 21.8, "PBEsol": 22.5, "LDA": 21.4}, "static_permittivity_normal_to_the_film": {"r²SCAN+rVV10": 21.5, "r²SCAN": 22.1, "PBEsol": 22.4, "LDA": 21.1}, "static_permittivity_11_22_33": {"r²SCAN+rVV10": [19.1, 23.0, 21.5], "r²SCAN": [19.6, 23.8, 22.1], "PBEsol": [20.3, 24.9, 22.4], "LDA": [19.5, 23.7, 21.1]}, "mean_optical_permittivity": {"r²SCAN+rVV10": 5.08, "r²SCAN": 5.05, "PBEsol": 5.54, "LDA": 5.58}, "e33_C_per_m2": {"r²SCAN+rVV10": -1.65, "r²SCAN": -1.49, "PBEsol": -1.59, "LDA": -1.76}, "e31_C_per_m2": {"r²SCAN+rVV10": -1.42, "r²SCAN": -1.62, "PBEsol": -1.37, "LDA": -1.15}, "e32_C_per_m2": {"r²SCAN+rVV10": -1.42, "r²SCAN": -1.41, "PBEsol": -1.37, "LDA": -1.35}, "e15_C_per_m2": {"r²SCAN+rVV10": -0.19, "r²SCAN": -0.24, "PBEsol": -0.18, "LDA": -0.12}, "e24_C_per_m2": {"r²SCAN+rVV10": 0.65, "r²SCAN": 0.64, "PBEsol": 0.7, "LDA": 0.73}, "d33f_pm_per_V": {"r²SCAN+rVV10": -4.4, "r²SCAN": -3.91, "PBEsol": -4.44, "LDA": -4.83}, "C11_C22_C33_GPa": {"r²SCAN+rVV10": [405, 403, 375], "r²SCAN": [386, 402, 381], "PBEsol": [387, 383, 357], "LDA": [421, 400, 365]}, "C23_C13_C12_GPa": {"r²SCAN+rVV10": [127, 117, 157], "r²SCAN": [127, 110, 148], "PBEsol": [124, 116, 152], "LDA": [132, 131, 170]}, "C44_C55_C66_GPa": {"r²SCAN+rVV10": [98, 99, 141], "r²SCAN": [96, 93, 136], "PBEsol": [90, 92, 133], "LDA": [95, 102, 144]}, "gap_eV": {"r²SCAN+rVV10": 1.59, "r²SCAN": 1.58, "PBEsol": 1.3, "LDA": 1.28, "HSE06": 2.17}, "lattice_constants_A": {"r²SCAN+rVV10": [5.23, 5.015, 5.025], "r²SCAN": [5.245, 5.028, 5.042], "PBEsol": [5.227, 5.014, 5.023], "LDA": [5.182, 4.974, 4.976]}, "what_explains_them_in_r²SCAN+rVV10": {"volume_per_cation_site_A3": 32.95, "density_g_per_cm3": 10.558, "by_element": {"Hf": {"coordination": 6.6, "bond_A": 2.129, "bader_charge_e": 2.65, "mean_born_charge_e": 5.13, "shift_against_O_pm_per_MV_per_cm": 0.67, "shift_against_O_pm_per_percent_of_strain": -1.18}, "O": {"coordination": 3.4, "bond_A": 2.127, "bader_charge_e": -1.37, "mean_born_charge_e": -2.65}}, "mean_stress_in_the_plane_GPa": 0.0, "anions'_mean_polar_shift_A": 0.302, "vacancies'_and_guest_anions'_sites": [{"what": "anion vacancy", "bonded_sites": ["Hf", "Hf", "Hf", "Hf"], "nearest_vacancy_A": 2.6}, {"what": "anion vacancy", "bonded_sites": ["Hf", "Hf", "Hf", "Hf"], "nearest_vacancy_A": 2.6}], "effective_polar_frequency_per_cm": 315, "ions'_part_of_the_permittivity_33": {"linear": 16.6, "between fields of ±1 MV/cm": 16.6}, "with_the_ions_clamped": {"e33_C_per_m2": 0.62, "C33_GPa": 438}, "ions'_part_of_e33_C_per_m2": {"linear": -2.27, "between strains of ±0.5%": -2.28}}}, "tetragonal (P4₂/nmc)": {"orientation": "It has its fourfold axis in the film's plane.", "mean_static_permittivity": {"r²SCAN+rVV10": 82.4, "r²SCAN": 22.5, "PBEsol": 23.0, "LDA": 67.4}, "static_permittivity_normal_to_the_film": {"r²SCAN+rVV10": 117.6, "r²SCAN": 24.7, "PBEsol": 24.8, "LDA": 93.1}, "static_permittivity's_principal_values": {"r²SCAN+rVV10": [17.2, 102.0, 128.0], "r²SCAN": [18.8, 22.9, 25.7], "PBEsol": [20.1, 23.1, 25.7], "LDA": [18.4, 80.3, 103.5]}, "mean_optical_permittivity": {"r²SCAN+rVV10": 5.07, "r²SCAN": 5.07, "PBEsol": 5.63, "LDA": 5.61}, "gap_eV": {"r²SCAN+rVV10": 1.62, "r²SCAN": 1.35, "PBEsol": 0.97, "LDA": 1.19, "HSE06": 2.22}, "lattice_constants_A": {"r²SCAN+rVV10": [5.23, 5.015, 5.037], "r²SCAN": [5.245, 5.028, 5.084], "PBEsol": [5.227, 5.014, 5.074], "LDA": [5.182, 4.974, 4.988]}, "share_of_Hf_and_Zr_with_eight_bonds_of_those_that_vacancies_allow": {"r²SCAN+rVV10": 1.0, "r²SCAN": 0.0, "PBEsol": 0.0, "LDA": 1.0}, "what_explains_them_in_r²SCAN+rVV10": {"angles_deg": [89.8, 90.0, 90.0], "volume_per_cation_site_A3": 33.03, "density_g_per_cm3": 10.533, "by_element": {"Hf": {"coordination": 6.2, "bond_A": 2.131, "bader_charge_e": 2.66, "mean_born_charge_e": 5.17, "shift_against_O_pm_per_MV_per_cm": 4.42}, "O": {"coordination": 3.2, "bond_A": 2.131, "bader_charge_e": -1.37, "mean_born_charge_e": -2.67}}, "mean_stress_in_the_plane_GPa": 0.9, "anions'_mean_tetragonal_shift_along_a_b_c_A": [0.28, 0.0, 0.0], "vacancies'_and_guest_anions'_sites": [{"what": "anion vacancy", "bonded_sites": ["Hf", "Hf", "Hf", "Hf"], "nearest_vacancy_A": 2.6}, {"what": "anion vacancy", "bonded_sites": ["Hf", "Hf", "Hf", "Hf"], "nearest_vacancy_A": 2.6}], "effective_polar_frequency_per_cm": 143, "ions'_part_of_the_permittivity_33": {"linear": 112.4, "between fields of ±1 MV/cm": 105.3}}}, "monoclinic (P2₁/c)": {"orientation": "It has its long axis (when stress-free) along the film's normal and its twofold axis in the film's plane.", "mean_static_permittivity": {"r²SCAN+rVV10": 17.6, "r²SCAN": 17.9, "PBEsol": 18.6, "LDA": 17.9}, "static_permittivity_normal_to_the_film": {"r²SCAN+rVV10": 14.7, "r²SCAN": 15.0, "PBEsol": 15.4, "LDA": 14.7}, "static_permittivity's_principal_values": {"r²SCAN+rVV10": [14.4, 18.9, 19.6], "r²SCAN": [14.7, 19.3, 19.8], "PBEsol": [15.1, 19.9, 20.8], "LDA": [14.5, 19.1, 20.2]}, "mean_optical_permittivity": {"r²SCAN+rVV10": 5.04, "r²SCAN": 5.01, "PBEsol": 5.52, "LDA": 5.59}, "gap_eV": {"r²SCAN+rVV10": 1.39, "r²SCAN": 1.37, "PBEsol": 0.97, "LDA": 0.88, "HSE06": 1.96}, "lattice_constants_A": {"r²SCAN+rVV10": [5.23, 5.015, 5.231], "r²SCAN": [5.245, 5.028, 5.263], "PBEsol": [5.227, 5.014, 5.245], "LDA": [5.182, 4.974, 5.192]}, "what_explains_them_in_r²SCAN+rVV10": {"angles_deg": [98.7, 90.0, 90.0], "volume_per_cation_site_A3": 33.91, "density_g_per_cm3": 10.259, "by_element": {"Hf": {"coordination": 6.5, "bond_A": 2.124, "bader_charge_e": 2.64, "mean_born_charge_e": 5.05, "shift_against_O_pm_per_MV_per_cm": 0.39}, "O": {"coordination": 3.4, "bond_A": 2.124, "bader_charge_e": -1.36, "mean_born_charge_e": -2.61}}, "mean_stress_in_the_plane_GPa": -0.5, "vacancies'_and_guest_anions'_sites": [{"what": "anion vacancy", "bonded_sites": ["Hf", "Hf", "Hf", "Hf"], "nearest_vacancy_A": 4.2}, {"what": "anion vacancy", "bonded_sites": ["Hf", "Hf", "Hf"], "nearest_vacancy_A": 4.2}], "effective_polar_frequency_per_cm": 351, "ions'_part_of_the_permittivity_33": {"linear": 9.9, "between fields of ±1 MV/cm": 9.9}}}}, "r²SCAN+rVV10_structure_of_the_polar_phase": {"cell_A": [[10.46, 0.0, 0.0], [0.0, 10.03, 0.0], [-0.013, 0.001, 10.05]], "fractional_positions": {"Hf": "0.9812 0.9913 0.9985; 0.9828 0.9905 0.5016; 0.0190 0.7564 0.7481; 0.0167 0.7593 0.2495; 0.9832 0.4912 0.0007; 0.9836 0.4904 0.4988; 0.0163 0.2584 0.7499; 0.0160 0.2580 0.2490; 0.7654 0.9906 0.7545; 0.7670 0.9919 0.2498; 0.7333 0.7617 0.9970; 0.7322 0.7594 0.5029; 0.7660 0.4923 0.7500; 0.7665 0.4927 0.2493; 0.7332 0.2597 0.0015; 0.7340 0.2583 0.4995; 0.4861 0.9897 0.9978; 0.4836 0.9911 0.5012; 0.5149 0.7601 0.7540; 0.5168 0.7587 0.2492; 0.4837 0.4912 0.0004; 0.4843 0.4918 0.5000; 0.5166 0.2589 0.7499; 0.5160 0.2587 0.2500; 0.2663 0.9910 0.7492; 0.2668 0.9910 0.2490; 0.2332 0.7587 0.0005; 0.2347 0.7590 0.4991; 0.2673 0.4898 0.7497; 0.2661 0.4911 0.2496; 0.2336 0.2582 0.0003; 0.2338 0.2588 0.4991", "O": "0.8811 0.8540 0.6323; 0.8678 0.8534 0.3756; 0.8822 0.8522 0.1182; 0.9330 0.5918 0.8202; 0.8160 0.5889 0.5671; 0.9354 0.5882 0.3164; 0.8148 0.5879 0.0658; 0.8675 0.3540 0.8742; 0.8826 0.3551 0.6252; 0.8675 0.3543 0.3744; 0.8825 0.3553 0.1250; 0.9346 0.0855 0.8160; 0.8156 0.0876 0.5644; 0.9355 0.0868 0.3171; 0.8172 0.0920 0.0717; 0.6303 0.8964 0.6320; 0.6180 0.8962 0.3753; 0.6329 0.8982 0.1187; 0.6870 0.6675 0.8144; 0.5659 0.6621 0.5665; 0.6852 0.6628 0.3177; 0.5657 0.6623 0.0663; 0.6185 0.3969 0.8747; 0.6331 0.3953 0.6253; 0.6175 0.3955 0.3748; 0.6320 0.3959 0.1252; 0.6827 0.1589 0.8218; 0.5657 0.1619 0.5673; 0.6848 0.1611 0.3168; 0.5648 0.1620 0.0674; 0.3672 0.8545 0.8746; 0.3818 0.8541 0.6245; 0.3682 0.8545 0.3742; 0.3832 0.8543 0.1242; 0.4360 0.5865 0.8173; 0.3152 0.5878 0.5668; 0.4352 0.5891 0.3167; 0.3157 0.5884 0.0672; 0.3682 0.3524 0.8748; 0.3829 0.3541 0.6245; 0.3674 0.3553 0.3747; 0.3821 0.3543 0.1250; 0.4377 0.0852 0.8143; 0.3153 0.0884 0.5675; 0.4345 0.0889 0.3184; 0.3157 0.0869 0.0651; 0.1129 0.8923 0.8749; 0.1328 0.8953 0.6245; 0.1178 0.8958 0.3749; 0.1323 0.8955 0.1247; 0.1865 0.6604 0.8172; 0.0656 0.6614 0.5659; 0.1848 0.6619 0.3166; 0.0666 0.6605 0.0683; 0.1174 0.3953 0.8744; 0.1325 0.3948 0.6246; 0.1174 0.3950 0.3744; 0.1325 0.3954 0.1249; 0.1848 0.1605 0.8172; 0.0655 0.1611 0.5671; 0.1852 0.1618 0.3158; 0.0647 0.1626 0.0656"}}, "notes_on_the_results": {"doubts": ["In r²SCAN and PBEsol the tetragonal cell has distorted with the cell's own period, and only 0% of the Hf and Zr that could have eight bonds keep them. That can halve its permittivity. The other methods are in a less distorted form.", "The methods disagree widely on the tetragonal phase's mean static permittivity: from 22.5 to 82.4."]}, "run_times": ["one phase's search with PET-MAD, and its r²SCAN+rVV10 relaxations in our DFT code, 3 runs (96 atoms): 83 to 106 s each on 4 vCPUs (AMD EPYC).", "r²SCAN+rVV10 single points in our DFT code with a vacancy on each distinct site, and relaxations with steps from PET-MAD, 6 runs (94 to 95 atoms): 320 to 2,842 s each on 4 vCPUs (AMD EPYC).", "one phase's r²SCAN+rVV10 relaxations in our DFT code as a clamped film, with starts and steps from PET-MAD, 3 runs (94 atoms): 741 to 1,405 s each on 8 vCPUs (AMD EPYC, Intel Xeon).", "r²SCAN+rVV10 relaxations and responses to fields and strains, for 3 phases, in our DFT code (94 atoms): 11,267 s on 16 vCPUs (Intel Xeon Platinum 8488C).", "the phases relaxed again in r²SCAN, in our DFT code, with steps from PET-MAD (94 atoms): 655 s on 8 vCPUs (AMD EPYC).", "r²SCAN relaxations and responses to fields and strains, for 3 phases, in our DFT code (94 atoms): 123 s on one H100.", "the phases relaxed again in PBEsol, in our DFT code, with steps from PET-MAD (94 atoms): 521 s on 8 vCPUs (Intel Xeon).", "PBEsol relaxations and responses to fields and strains, for 3 phases, in our DFT code (94 atoms): 99 s on one H100.", "the phases relaxed again in LDA, in our DFT code, with steps from PET-MAD (94 atoms): 372 s on 8 vCPUs (Intel Xeon).", "LDA relaxations and responses to fields and strains, for 3 phases, in our DFT code (94 atoms): 91 s on one H100.", "HSE06 single points in our DFT code, with a search for lower electronic states (94 atoms): 2,710 s on 16 vCPUs (AMD EPYC)."]}